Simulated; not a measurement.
{"formula": "C10H8CdCl2N2", "space_group": "C2/c", "property": "band gap under pressure", "method": {"name": "r²SCAN+rVV10, from cells of slightly less and more volume with the shape and atoms relaxed, at 0 K", "program": "dft", "known_error": "In our tests of r²SCAN on nine mostly stiff crystals without moments, the gap's dE/d ln V was on average 1.0 eV from the measured one and its dE/dP 7 meV per GPa, though a soft crystal's error per GPa can be many times that."}, "notes": ["Its molecules, chains or layers are only weakly bound to one another, so the modulus, and any slope per GPa, is rough.", "The remaining notes are on the crystal's structure and ground state.", "The gap in r²SCAN+rVV10 is typically 20 to 30% too narrow, by our tests."], "values": {"gap_slope_with_pressure_meV_per_GPa": -147, "gap_slope_with_log_volume_eV": 2.09, "least_direct_gap_slope_with_log_volume_eV": 2.46, "hydrostatic_bulk_modulus_GPa": 14.3}, "structure": {"cell": {"a": 16.997, "b": 9.243, "c": 7.008, "beta": 108.8}, "sites": [["N", "8f", 0.0759, 0.1992, 0.393], ["H", "8f", 0.06, 0.1622, 0.8339], ["H", "8f", 0.1754, 0.3131, 0.5744], ["H", "8f", 0.2023, 0.1497, 0.0667], ["H", "8f", 0.2355, 0.4075, 0.3079], ["Cd", "4e", 0, 0.4075, 0.25], ["C", "8f", 0.0426, 0.0701, 0.3233], ["C", "8f", 0.0868, 0.0577, 0.8868], ["C", "8f", 0.1531, 0.2054, 0.5221], ["C", "8f", 0.1674, 0.0506, 0.0187], ["C", "8f", 0.2019, 0.0832, 0.5873], ["Cl", "8f", 0.0968, 0.4194, 0.0073]], "relaxed_in": "r²SCAN+rVV10", "starting_structure": "a measured one from the Crystallography Open Database"}, "ground_state": {"method": "r²SCAN+rVV10", "program": "dft", "energy_above_hull_meV_per_atom": 192, "band_gap_eV": 3.05, "magnetic_order": "none"}, "notes_on_the_results": {"notes": ["With 2% less and more volume (steps of 0.02 in ln V), and the shape and atoms relaxed, the pressure changes by +0.31 and −0.26 GPa, which is a bulk modulus of 14.3 GPa. Each 1% of volume changes a by 0.64%, b by 0.16% and c by 0.36%, and the angles too.", "The r²SCAN+rVV10 gap changes by −43 meV when squeezed and by +41 meV when stretched, so dE/d ln V is 2.09 eV and dE/dP is −146.7 meV per GPa.", "The least direct gap changes by −51 meV when squeezed and by +48 meV when stretched, so its dE/d ln V is 2.46 eV and its dE/dP is −172.8 meV per GPa."]}, "run_times": {"this_property": ["r²SCAN+rVV10 relaxation in a fixed cell, 7 runs (46 atoms, 80 k-points): from 18 s (1 step) to 98 s (8 steps) on 16 vCPUs (Intel Xeon), summing to 6.7 min.", "r²SCAN+rVV10 single point with band energies, 3 runs (46 atoms, 24 k-points, bands at 34 k-points): 15 to 19 s each on 16 vCPUs (Intel Xeon), summing to 52 s.", "Together these used 2.0 vCPU-hours."]}}